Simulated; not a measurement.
{"material": "ZrSi₂ on InP(110)", "family": "semiconductors under one contact", "design": {"semiconductor": "InP", "face": "(110)", "contact": "ZrSi2"}, "name": "ZrSi₂ on InP(110)", "semiconductor": "InP", "semiconductor_face": "(110)", "contact": "ZrSi2", "contact_structure": "C49", "contact_space_group": "Cmcm", "spin": "none, so any magnetic order is left out", "terminating_element": null, "segregated_element": null, "method": "Periodic cells of alternating semiconductor and contact, each with two interfaces and its own orientation of the contact, which takes the strain. The learned potential PET-MAD chose each cell's endings and arrangement. Our DFT code then relaxed all but the semiconductor's middle in r²SCAN (PAW, 480 eV). A barrier joins r²SCAN's Fermi level to the bulk's HSE06 band edges through the electrostatic potential in that middle, with spin–orbit coupling in the valence edge. It and the interface energy are means of the cell's two interfaces. The interface energy is against the bulk semiconductor and the strained contact, whose strain energy is the learned potential's, at the chemical potentials given, which are in the middle of any range that is left free, and against the pure element for any added atoms. That with no reservoir has each cell at the potentials that favour it least, of those that the two crystals allow. A relaxation has settled once its forces are under 0.12 eV/Å and the next step promises under 0.03 eV, or once they are under 0.35 eV/Å and two steps have gained under 0.03 eV.", "check_against_measurements": {"summary": "The calculated electron barriers were compared with 84 published values, for cleanly laid metals and a few silicides on 16 semiconductors, and their difference between two semiconductors under one contact was 0.42 eV off (root mean square), or 0.38 eV without two partly finished cases. Diamond, SiC, GaN and ZnO were then set aside, as their barriers had been 0.6 to 1.2 eV off in separate checks of changing the contact, and on the other eleven it was 0.30 eV off, against 0.58 eV for predicting none, with barriers that were 0.16 eV too low on average, and nearly 0.4 eV on ZnS, ZnTe and CdTe. The difference between two contacts on one III–V crystal was worse than predicting none, and so was that between two nitrides or other such compounds on Si or Ge. On Ge, counting a later comparison, six of the seven contacts that were calculated under 0.35 eV measure 0.49 to 0.60. The ordered alloys, InAs, GaSb, AlSb, AlP, BP, BAs, BeTe, CdSe, the polar faces of CdS, compound contacts on any of these but Si and Ge, hole barriers, interface energies and the effect of changing the face are unchecked.", "properties": {"electron barrier": {"bar": "missed, with an error in a change of 0.42 eV, against a bar of 0.40 and 1.50 for predicting no change, once two partly finished cases are counted", "least_change_taken_as_resolved": "0.45 eV"}}, "failed": {"a barrier's change between two contacts on one III–V crystal": "an error in a change of 0.22 eV, against a bar of 0.40 and 0.17 for predicting no change", "a barrier's change between two nitrides or other such compounds on Si or Ge": "an error in a change of 0.36 eV, against a bar of 0.40 and 0.26 for predicting no change"}}, "notes": ["with one cell, the barrier is that of the arrangement found, and another search could give a different one", "every interface is clean and at 0 K; the search lets the outer 3 to 4 Å of each crystal mix, which for a reactive metal can take up most or all of the contact, as that may be only 11 Å thick", "the search is short and can miss the lowest arrangement, and the barriers have no image lowering or band bending", "the k-mesh is shifted to leave out the zone's centre, so states at a band's very edge aren't sampled; a negative barrier means that the Fermi level lies in the band, and its size is rough", "VASP supplied the band edges' small steps from the k-mesh to the true extrema, and the spin–orbit shift"], "caution": "Some of these results are doubtful; see the notes after them.", "electron_barrier_eV": -0.15, "hole_barrier_eV": 1.48, "hse06_band_gap_eV": 1.34, "interface_energy_J_per_m2": 0.7, "interface_energy_with_no_reservoir_J_per_m2": 1.31, "values_are": "means over the cells", "cells_without_a_result": 0, "barrier_standard_error_eV": 0.14, "barrier_standard_error_is": "from the 0.14 eV by which such a contact's cells usually scatter", "chemical_potentials_against_the_elements_eV": {"In": -0.38, "P": -0.38, "Zr": -0.99, "Si": -0.5}, "cells": [{"contact_face": "(021)", "contact_strains_percent": [6.8, 0.8], "area_angstrom2": 98.6, "formula": "In56P56Si41Zr28", "electron_barrier_eV": -0.15, "hole_barrier_eV": 1.48, "interface_energy_J_per_m2": 0.7, "k_mesh": [4, 4, 1], "largest_force_eV_per_angstrom": 0.106, "relaxation_settled": true, "thickest_mixed_layer_angstrom": 0.3, "contact_atoms": 69, "contact_atoms_over_3.6_angstrom_from_the_semiconductors": 42, "structure_from_the_learned_potential": {"lattice_angstrom": [[8.349, 5.904, 0.0], [-8.349, 5.904, 0.0], [-6.49, -1.02, 41.659]], "species": ["Si", "Si", "Si", "Si", "Si", "Si", "Si", "Si", "Si", "Si", "Si", "Si", "Zr", "Zr", "Zr", "Zr", "Zr", "Zr", "Si", "Si", "In", "In", "Zr", "Zr", "P", "In", "P", "P", "P", "In", "P", "P", "In", "P", "In", "In", "P", "In", "P", "In", "P", "P", "In", "In", "In", "P", "P", "P", "P", "P", "In", "In", "In", "In", "In", "In", "In", "In", "P", "P", "P", "P", "In", "In", "In", "In", "P", "P", "P", "P", "In", "In", "In", "In", "P", "P", "P", "P", "In", "In", "In", "In", "P", "P", "P", "P", "In", "In", "In", "In", "P", "P", "P", "P", "In", "In", "In", "In", "P", "P", "P", "P", "In", "In", "In", "In", "P", "P", "P", "P", "In", "P", "P", "In", "In", "In", "P", "P", "In", "In", "P", "In", "P", "In", "P", "P", "In", "P", "P", "P", "P", "In", "In", "Zr", "Zr", "In", "Si", "Si", "Si", "Zr", "Zr", "Zr", "Zr", "Zr", "Zr", "Si", "Si", "Si", "Si", "Si", "Si", "Si", "Si", "Si", "Si", "Si", "Si", "Zr", "Zr", "Zr", "Zr", "Zr", "Zr", "Si", "Si", "Si", "Si", "Si", "Si", "Si", "Si", "Si", "Si", "Si", "Si", "Zr", "Zr", "Zr", "Zr", "Zr", "Zr"], "cartesian_positions_angstrom": [[-2.926, 4.073, -18.395], [5.427, 6.085, -18.399], [-2.939, 8.03, -18.351], [-7.754, 6.063, -18.034], [0.519, 8.027, -18.024], [0.493, 4.123, -17.933], [2.683, 8.025, -17.009], [2.602, 4.161, -16.845], [-2.177, 2.119, -16.871], [-2.107, 10.054, -16.767], [-2.21, 6.068, -16.745], [-5.694, 6.093, -16.728], [0.648, 2.079, -16.175], [0.686, 9.982, -16.17], [0.624, 6.119, -16.086], [-4.081, 4.024, -15.896], [4.343, 6.097, -15.86], [-4.047, 8.205, -15.823], [-1.249, 8.031, -15.523], [7.17, 6.042, -15.231], [2.466, 7.992, -14.184], [-2.025, 2.556, -14.069], [-2.209, 5.992, -14.018], [-6.155, 5.991, -13.986], [0.02, 4.635, -13.871], [2.135, 3.149, -13.688], [-0.181, 10.569, -13.654], [4.173, 4.651, -13.628], [-4.239, 4.465, -13.283], [-2.209, 9.019, -13.216], [2.116, 7.479, -11.596], [-2.092, 1.615, -11.583], [0.18, 5.854, -11.543], [2.066, 1.534, -11.547], [4.197, 6.01, -11.44], [-0.076, 0.108, -11.411], [-2.02, 7.265, -11.38], [-4.214, 5.972, -11.214], [0.022, 4.44, -9.437], [2.072, 8.839, -9.432], [0.008, 10.351, -9.416], [4.194, 4.444, -9.414], [-2.071, 2.973, -9.427], [2.101, 2.981, -9.369], [-2.072, 8.883, -9.324], [-4.187, 4.397, -9.286], [6.268, 7.392, -7.342], [2.09, 7.381, -7.336], [-6.264, 7.381, -7.324], [-2.071, 7.364, -7.3], [0.02, 5.893, -7.299], [4.181, 5.911, -7.287], [-0.007, 11.812, -7.285], [-4.178, 5.926, -7.243], [-2.087, 8.855, -5.218], [2.087, 2.952, -5.218], [2.087, 8.855, -5.218], [-2.087, 2.952, -5.218], [-4.174, 4.428, -5.218], [0.0, 10.331, -5.218], [0.0, 4.428, -5.218], [4.174, 4.428, -5.218], [0.0, 0.0, -3.131], [4.174, 5.904, -3.131], [-4.174, 5.904, -3.131], [0.0, 5.904, -3.131], [-2.087, 7.38, -3.131], [-6.262, 7.38, -3.131], [2.087, 7.38, -3.131], [6.262, 7.38, -3.131], [2.087, 2.952, -1.044], [-2.087, 2.952, -1.044], [-2.087, 8.855, -1.044], [2.087, 8.855, -1.044], [0.0, 10.331, -1.044], [4.174, 4.428, -1.044], [-4.174, 4.428, -1.044], [0.0, 4.428, -1.044], [4.174, 5.904, 1.044], [0.0, 5.904, 1.044], [-8.349, 5.904, 1.044], [-4.174, 5.904, 1.044], [-6.262, 7.38, 1.044], [6.262, 7.38, 1.044], [-2.087, 7.38, 1.044], [2.087, 7.38, 1.044], [-2.087, 2.952, 3.131], [2.087, 8.855, 3.131], [2.087, 2.952, 3.131], [-2.087, 8.855, 3.131], [4.174, 4.428, 3.131], [0.0, 4.428, 3.131], [0.0, 10.331, 3.131], [-4.174, 4.428, 3.131], [0.0, 5.904, 5.218], [-4.174, 5.904, 5.218], [4.174, 5.904, 5.218], [0.0, 0.0, 5.218], [6.262, 7.38, 5.218], [2.087, 7.38, 5.218], [-6.262, 7.38, 5.218], [-2.087, 7.38, 5.218], [-2.09, 8.882, 7.245], [-2.087, 2.96, 7.281], [2.061, 2.942, 7.291], [2.091, 8.848, 7.294], [4.153, 4.413, 7.298], [0.011, 10.324, 7.327], [-4.178, 4.432, 7.337], [-0.004, 4.435, 7.342], [4.156, 5.94, 9.318], [-2.086, 7.388, 9.314], [6.273, 7.35, 9.37], [0.008, 11.796, 9.394], [-4.177, 5.934, 9.404], [-0.027, 5.897, 9.437], [2.058, 7.382, 9.424], [2.07, 1.48, 9.424], [-2.04, 8.949, 11.268], [1.932, 3.058, 11.4], [4.139, 4.383, 11.398], [-2.056, 2.928, 11.424], [-4.154, 4.411, 11.452], [2.094, 8.906, 11.451], [-0.087, 4.552, 11.619], [0.023, 10.416, 11.622], [4.253, 6.065, 13.307], [-2.022, 7.472, 13.341], [-2.12, 1.672, 13.693], [2.177, 7.556, 13.718], [1.826, 2.066, 13.782], [-0.009, 0.229, 13.834], [-3.762, 4.993, 13.904], [4.254, 3.059, 14.073], [-0.104, 8.966, 14.089], [-0.397, 4.902, 14.275], [3.102, 8.948, 15.326], [-5.208, 6.821, 15.401], [3.221, 5.066, 15.602], [-2.388, 6.929, 15.941], [6.021, 5.237, 15.931], [-2.403, 3.12, 15.958], [1.355, 3.116, 16.196], [1.253, 6.971, 16.262], [-7.028, 5.005, 16.35], [-0.727, 8.991, 16.819], [4.049, 7.085, 16.856], [4.173, 3.12, 16.878], [-0.658, 1.195, 16.957], [-4.237, 5.029, 17.044], [-0.77, 5.046, 17.112], [1.394, 1.148, 18.131], [1.399, 5.045, 18.134], [1.319, 8.956, 18.166], [4.893, 5.067, 18.464], [-3.482, 7.005, 18.501], [-3.486, 3.082, 18.531], [-0.739, 7.03, 19.122], [-0.716, 3.081, 19.13], [-0.73, 10.981, 19.107], [2.919, 7.032, 19.431], [2.945, 3.092, 19.393], [-5.462, 5.037, 19.467], [5.694, 7.03, 20.104], [-2.644, 9.024, 20.066], [-2.653, 5.041, 20.087], [0.771, 1.122, 20.432], [0.724, 8.998, 20.446], [0.773, 5.052, 20.425], [-5.324, 7.036, 21.345], [2.975, 8.983, 21.397], [3.044, 5.062, 21.331], [-1.894, 7.029, 21.692], [-1.9, 3.088, 21.692], [6.448, 5.082, 21.685], [0.903, 7.017, 22.328], [0.88, 3.092, 22.34], [0.856, 10.955, 22.375], [4.522, 7.04, 22.678], [-3.816, 9.012, 22.632], [-3.842, 5.037, 22.64]]}, "structure_relaxed_in_r2scan": {"lattice_angstrom": [[8.349, 5.904, 0.0], [-8.349, 5.904, 0.0], [-6.477, -1.016, 41.659]], "species": ["Si", "Si", "Si", "Si", "Si", "Si", "Si", "Si", "Si", "Si", "Si", "Si", "Zr", "Zr", "Zr", "Zr", "Zr", "Zr", "Si", "Si", "In", "In", "Zr", "Zr", "P", "In", "P", "P", "P", "In", "P", "P", "In", "P", "In", "In", "P", "In", "P", "In", "P", "P", "In", "In", "In", "P", "P", "P", "P", "P", "In", "In", "In", "In", "In", "In", "In", "In", "P", "P", "P", "P", "In", "In", "In", "In", "P", "P", "P", "P", "In", "In", "In", "In", "P", "P", "P", "P", "In", "In", "In", "In", "P", "P", "P", "P", "In", "In", "In", "In", "P", "P", "P", "P", "In", "In", "In", "In", "P", "P", "P", "P", "In", "In", "In", "In", "P", "P", "P", "P", "In", "P", "P", "In", "In", "In", "P", "P", "In", "In", "P", "In", "P", "In", "P", "P", "In", "P", "P", "P", "P", "In", "In", "Zr", "Zr", "In", "Si", "Si", "Si", "Zr", "Zr", "Zr", "Zr", "Zr", "Zr", "Si", "Si", "Si", "Si", "Si", "Si", "Si", "Si", "Si", "Si", "Si", "Si", "Zr", "Zr", "Zr", "Zr", "Zr", "Zr", "Si", "Si", "Si", "Si", "Si", "Si", "Si", "Si", "Si", "Si", "Si", "Si", "Zr", "Zr", "Zr", "Zr", "Zr", "Zr"], "cartesian_positions_angstrom": [[-2.923, 4.078, -18.398], [5.411, 6.069, -18.4], [-2.949, 8.022, -18.361], [-7.798, 6.055, -18.026], [0.513, 8.027, -18.016], [0.483, 4.117, -17.939], [2.652, 8.015, -17.001], [2.597, 4.151, -16.845], [-2.187, 2.12, -16.863], [-2.134, 10.053, -16.751], [-2.202, 6.029, -16.761], [-5.736, 6.075, -16.738], [0.634, 2.078, -16.163], [0.664, 9.995, -16.176], [0.604, 6.117, -16.081], [-4.09, 4.011, -15.916], [4.322, 6.093, -15.857], [-4.077, 8.145, -15.828], [-1.259, 8.032, -15.555], [7.126, 6.064, -15.24], [2.421, 7.997, -14.231], [-2.016, 2.586, -14.039], [-2.232, 5.99, -14.041], [-6.054, 5.933, -14.011], [0.021, 4.639, -13.83], [2.127, 3.068, -13.692], [-0.18, 10.605, -13.666], [4.141, 4.623, -13.637], [-4.161, 4.408, -13.238], [-2.222, 9.022, -13.241], [2.121, 7.504, -11.623], [-2.101, 1.61, -11.573], [0.207, 5.863, -11.546], [2.07, 1.534, -11.512], [4.182, 6.006, -11.475], [-0.073, 0.117, -11.432], [-1.985, 7.298, -11.384], [-4.181, 5.998, -11.258], [0.025, 4.44, -9.422], [2.086, 8.849, -9.465], [0.013, 10.353, -9.415], [4.189, 4.445, -9.421], [-2.073, 2.976, -9.444], [2.101, 2.973, -9.376], [-2.068, 8.886, -9.343], [-4.177, 4.418, -9.3], [6.269, 7.401, -7.326], [2.095, 7.398, -7.328], [-6.263, 7.384, -7.302], [-2.071, 7.374, -7.288], [0.027, 5.901, -7.32], [4.182, 5.911, -7.315], [-0.006, 11.809, -7.311], [-4.173, 5.922, -7.269], [-2.087, 8.855, -5.218], [2.087, 2.952, -5.218], [2.087, 8.855, -5.218], [-2.087, 2.952, -5.218], [-4.174, 4.428, -5.218], [0.0, 10.331, -5.218], [0.0, 4.428, -5.218], [4.174, 4.428, -5.218], [0.0, 0.0, -3.131], [4.174, 5.904, -3.131], [-4.174, 5.904, -3.131], [0.0, 5.904, -3.131], [-2.087, 7.38, -3.131], [-6.262, 7.38, -3.131], [2.087, 7.38, -3.131], [6.262, 7.38, -3.131], [2.087, 2.952, -1.044], [-2.087, 2.952, -1.044], [-2.087, 8.855, -1.044], [2.087, 8.855, -1.044], [0.0, 10.331, -1.044], [4.174, 4.428, -1.044], [-4.174, 4.428, -1.044], [0.0, 4.428, -1.044], [4.174, 5.904, 1.044], [0.0, 5.904, 1.044], [-8.349, 5.904, 1.044], [-4.174, 5.904, 1.044], [-6.262, 7.38, 1.044], [6.262, 7.38, 1.044], [-2.087, 7.38, 1.044], [2.087, 7.38, 1.044], [-2.087, 2.952, 3.131], [2.087, 8.855, 3.131], [2.087, 2.952, 3.131], [-2.087, 8.855, 3.131], [4.174, 4.428, 3.131], [0.0, 4.428, 3.131], [0.0, 10.331, 3.131], [-4.174, 4.428, 3.131], [0.0, 5.904, 5.218], [-4.174, 5.904, 5.218], [4.174, 5.904, 5.218], [0.0, 0.0, 5.218], [6.262, 7.38, 5.218], [2.087, 7.38, 5.218], [-6.262, 7.38, 5.218], [-2.087, 7.38, 5.218], [-2.088, 8.879, 7.268], [-2.088, 2.965, 7.304], [2.061, 2.948, 7.31], [2.095, 8.847, 7.316], [4.156, 4.423, 7.291], [0.012, 10.328, 7.3], [-4.18, 4.446, 7.324], [-0.005, 4.449, 7.336], [4.155, 5.947, 9.335], [-2.079, 7.394, 9.315], [6.279, 7.349, 9.367], [0.02, 11.794, 9.39], [-4.167, 5.943, 9.425], [-0.017, 5.899, 9.474], [2.06, 7.393, 9.424], [2.078, 1.489, 9.412], [-2.043, 8.972, 11.281], [1.937, 3.047, 11.43], [4.132, 4.409, 11.4], [-2.035, 2.943, 11.424], [-4.136, 4.426, 11.453], [2.096, 8.938, 11.473], [-0.07, 4.565, 11.651], [0.018, 10.435, 11.571], [4.263, 6.092, 13.327], [-2.136, 7.424, 13.279], [-2.109, 1.713, 13.683], [2.178, 7.621, 13.712], [1.845, 1.949, 13.78], [-0.078, 0.15, 13.817], [-3.633, 4.991, 13.89], [4.258, 3.103, 14.058], [-0.24, 8.913, 14.146], [-0.26, 5.007, 14.321], [3.105, 9.011, 15.321], [-5.179, 6.835, 15.45], [3.182, 5.072, 15.598], [-2.376, 6.928, 15.953], [6.018, 5.124, 15.954], [-2.399, 3.126, 15.963], [1.36, 3.075, 16.193], [1.261, 7.008, 16.262], [-7.053, 5.026, 16.345], [-0.695, 8.958, 16.861], [4.055, 7.088, 16.833], [4.141, 3.086, 16.882], [-0.677, 1.178, 16.963], [-4.259, 5.025, 17.024], [-0.782, 5.04, 17.124], [1.384, 1.137, 18.127], [1.397, 5.04, 18.099], [1.362, 8.96, 18.153], [4.878, 5.049, 18.484], [-3.503, 7.01, 18.493], [-3.496, 3.076, 18.531], [-0.742, 7.015, 19.128], [-0.727, 3.09, 19.137], [-0.73, 10.972, 19.108], [2.916, 7.01, 19.426], [2.923, 3.096, 19.397], [-5.46, 5.047, 19.479], [5.694, 7.024, 20.101], [-2.65, 9.014, 20.068], [-2.657, 5.036, 20.103], [0.777, 1.117, 20.431], [0.733, 8.986, 20.432], [0.767, 5.047, 20.427], [-5.317, 7.039, 21.337], [2.978, 8.982, 21.386], [3.036, 5.049, 21.35], [-1.906, 7.017, 21.686], [-1.904, 3.076, 21.709], [6.442, 5.064, 21.691], [0.899, 7.013, 22.32], [0.879, 3.075, 22.343], [0.865, 10.96, 22.359], [4.511, 7.03, 22.685], [-3.822, 8.995, 22.636], [-3.845, 5.045, 22.644]]}}], "notes_on_the_results": {"notes": ["at electron barriers under 0.09 eV the Fermi level is inside r²SCAN's own conduction band, whose electrons may hold the barrier up", "the search could add or remove atoms at the chemical potentials given, as if from a reservoir, and the interface energy includes what that gained; had the two crystals been their only source, with pure elements left over, the same cells would give 1.31 J/m², or less if those elements reacted in turn"]}, "run_times": ["structure search with the learned potential PET-MAD (181 atoms): 764 s on 16 vCPUs (AMD EPYC).", "r²SCAN relaxation in our DFT code (181 atoms): 380 s on 16 vCPUs (Intel Xeon).", "r²SCAN single point in our DFT code (181 atoms): 422 s on 60 vCPUs (AMD EPYC)."]}